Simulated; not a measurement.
{"formula": "NaSi", "space_group": "C2/c", "property": "point defect", "of": {"defect": "Si vacancy", "site": ["Si", "8f", 0.0644, 0.1973, 0.6912]}, "method": {"name": "r²SCAN supercell at one k-point, searched from several starting structures in PBEsol, corrected for its size, and set against HSE06's band edges", "program": "VASP 6.6.1, with our DFT code for the band edges and the permittivity, and pydefect 0.10.1 for the correction"}, "notes": ["Aligned by the mean electrostatic potential, HSE06's valence-band top lies 0.19 eV below r²SCAN's, and its conduction-band bottom 0.01 eV below r²SCAN's, whose gap is 1.50 eV with the supercell's settings. Unless it is said below, a deep level stays put while those edges move, so its depth changes by that edge's shift.", "The remaining notes are on the crystal's structure and ground state.", "The gap in r²SCAN is typically 20 to 30% too narrow, by our tests."], "caution": "Some of these results are doubtful; see the notes after them.", "structure": {"cell": {"a": 12.096, "b": 6.43, "c": 11.062, "beta": 118.26}, "sites": [["Na", "8f", 0.1348, 0.0907, 0.4563], ["Na", "8f", 0.1455, 0.3358, 0.1439], ["Si", "8f", 0.0644, 0.1973, 0.6912], ["Si", "8f", 0.0951, 0.4557, 0.8583]], "relaxed_in": "r²SCAN", "starting_structure": "a measured one from the Crystallography Open Database"}, "values": {"host_band_gap_eV": 1.68, "stable_charges": [2, 1, 0, -1], "transition_levels": [{"charges": "+2/+1", "above_valence_band_eV": 0.17, "below_conduction_band_eV": 1.51}, {"charges": "+1/0", "above_valence_band_eV": 0.62, "below_conduction_band_eV": 1.05}, {"charges": "0/-1", "above_valence_band_eV": 1.46, "below_conduction_band_eV": 0.22}], "formation_energy_with_fermi_level_at_valence_band_top_eV": {"+2": 0.33, "+1": 0.5, "0": 1.12, "-1": 2.58, "-2": 4.33}, "formation_energy_with_fermi_level_in_mid_gap_eV": 1.12, "growth_for_these_energies": {"favours_the_defect": "most", "chemical_potentials_from_elements_at_0_K_eV": {"Si": -0.14}, "in_equilibrium_with": ["elemental Na"]}, "opposite_growth": {"chemical_potentials_from_elements_at_0_K_eV": {"Si": 0.0}, "in_equilibrium_with": ["elemental Si"], "adds_to_formation_energy_eV": 0.14}, "unpaired_electrons": {"+2": 0, "+1": 1, "0": 2, "-1": 1}, "capture_of_a_carrier": {"charge_before": 1, "captures": "electron", "zero_phonon_line_eV": 1.05, "relaxation_energy_eV": 0.31, "mean_phonon_energy_meV": 32, "huang_rhys_factor": 9.6, "classical_barrier_to_nonradiative_capture_eV": 0.45, "emission_peak_if_radiative_eV": 0.75, "emission_width_at_300_K_eV": 0.32}}, "ground_state": {"method": "r²SCAN", "program": "our DFT code", "energy_above_hull_meV_per_atom": 0, "magnetic_order": "none"}, "notes_on_the_results": {"notes": ["Charges from +2 to −2 were calculated, in a supercell of 48 atoms whose images lie 11.1 Å apart. There, at one mean-value k-point, away from Γ, VASP relaxed 15 defect structures with PBEsol, and then, with r²SCAN, the best at each charge that the defect held. A relaxation stops, often at its first step in the second functional, once it is predicted to gain under 4 meV more in the first or 8 meV in the second, and that gain is counted. One that runs out of steps may have up to 50 meV left. The size correction (after Kumagai and Oba) uses a static permittivity of 12.3 to 16.2 by axis. Of two sites it is on the one that is lowest at a charge of 0, by 0.01 eV in PBEsol. Its other charges were started only there, and on another site its levels may differ.", "At a charge of 0, with two unpaired electrons and 68% of the atoms' spin on three Si, its 3 nearest Si (at first 2.38 to 2.46 Å away) move by up to 0.2 Å outwards and 0.4 Å inwards, and its nearest Na (at first 2.86 Å away) moves about 0.35 Å inwards. At a charge of −1, with one unpaired electron and 58% of the atoms' spin on two Si, its 3 nearest Si (at first 2.38 to 2.46 Å away) move by up to 0.2 Å outwards and 0.6 Å inwards, and its nearest Na (at first 2.86 Å away) moves about 0.5 Å inwards. At a charge of +1, with one unpaired electron and 67% of the atoms' spin on two Si, its 3 nearest Si (at first 2.38 to 2.46 Å away) move by up to 0.2 Å outwards and 0.3 Å inwards, and its nearest Na (at first 2.86 Å away) moves about 0.3 Å inwards. At a charge of +2, its 3 nearest Si (at first 2.38 to 2.46 Å away) move by up to 0.2 Å outwards and 0.1 Å inwards, and its nearest Na (at first 2.86 Å away) moves about 0.1 Å inwards.", "At a charge of +1 the defect can capture an electron from the conduction-band bottom, which frees 1.05 eV. The atoms then move, by 2.3 amu^½ Å in mass-weighted distance, and give 0.31 eV to phonons, so the emission peaks at 0.75 eV. Of that relaxation, 0.13 eV is the correction for the cell's size, mostly for the ions' polarisation beyond it. The motion and its forces are only those within the cell. By the forces that set off that motion, the phonons' mean energy is 32 meV, and so the Huang–Rhys factor is 9.6. That makes the band 0.23 eV wide at half its height in the cold, and 0.32 eV at 300 K. The two states' parabolas cross 0.45 eV up, which is the classical barrier to capture without light. Any error in HSE06's gap passes into these energies. Stiff modes rule the phonons' mean energy, so the Huang–Rhys factor is a lower bound. In our tests in GaN, this method's emission peaks were 0.15 to 0.9 eV too low.", "That near the valence-band top, and at so high a charge, (+2/+1) may not lie in the gap at all, given the error of the correction for the cell's size.", "The level (+2/+1) lies inside r²SCAN's own valence band, and would leave the gap if it moved with that edge to HSE06's. Each charge's spin was chosen at a k-point that splits degenerate levels, and in PBEsol unless another came close there, so a higher one may be the true one."], "on_the_method": {"known_error": "This sort of defect wasn't checked systematically, but donors' levels deeper than 0.1 eV were 0.4 eV from measured ones on average, and anion vacancies' 0.6 eV; formation energies were 0.5 eV off for Schottky and Frenkel pairs, nearly all in halides, and a like calculation of neutral oxygen vacancies was 0.8 eV off."}}, "run_times": {"this_property": ["Our DFT code, r²SCAN single point (16 atoms, 24 k-points): 5 s on 4 vCPUs (AMD EPYC).", "Our DFT code, HSE06 single point with band energies (16 atoms, 60 k-points, bands at 4 k-points): 2.6 min on 32 vCPUs (Intel Xeon).", "Our DFT code, r²SCAN single point with band energies (16 atoms, 60 k-points, bands at 4 k-points): 8 s on 4 vCPUs (AMD EPYC 9R45).", "Our DFT code, r²SCAN DFPT Γ-point phonons, permittivity and Born charges with their ground state (16 atoms, 48 k-points, further k-points of its own for the field's response): 78 s on 16 vCPUs (AMD EPYC).", "pydefect, finite-size charge corrections, 17 runs: 2 to 3 s each on 4 vCPUs (AMD EPYC), summing to 44 s.", "Its runs, timed or not, include those on the perfect crystal, and any on an element, but not those behind its hull of competing phases."]}}